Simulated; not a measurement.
{"formula": "BaTi2O5", "space_group": "C2", "property": "orbital make-up of the electronic states", "method": {"name": "r²SCAN, with Löwdin's projections of the states", "program": "our DFT code", "known_error": "In our tests on 61 crystals, our DFT code and VASP agreed within 0.05 eV on a centre and 1 point on a share nine times in ten, but another choice of orbitals often changes a share by 10 to 60% of itself, and typically moves a centre by 0.1 eV, or by 0.3 for an early metal's d and 0.7 for a metal's p."}, "notes": ["Our DFT code projects the states on free atoms' orbitals, made orthogonal by Löwdin's method, and our own script averages over energy, so counts and shares are approximate.", "A shell's centre is the mean energy of the middle 80% of its filled states, over all its element's atoms, and its marks are the means around their 10% and 90% points. Its count includes its share of the bonds, so a formally empty shell has one too.", "What a shell has below the lowest energy that is counted, as in the 2s bands of N, O and F, is left out, so its count can be short.", "Energies are from the valence-band top, and states are counted down to −12 eV, or −17 for Ba 5p. A shell may have gaps between its marks, so its centre is a mean and needn't be a level. Weight in a distant band can pull a mark far out, and the centre too.", "The shares of the highest filled and the lowest empty state are means over any states that are degenerate with them. Those within 0.3 eV can differ, since a flatter band nearby can outweigh that state.", "The rest of the states lies in shells that aren't named, such as most elements' outer s, or in no orbital, as between the atoms. Most metals' empty p shells aren't projected on, so their neighbours' counts and shares take in part of that weight.", "The empty d shell of Ba is projected on for the shares, and not for the counts.", "The d shell of Ba is wide enough to take in part of the neighbours' states, so its weight in the filled states can be too high.", "These states are calculated without spin–orbit coupling, which would split Ba 5p.", "The remaining notes are on the crystal's structure and ground state.", "The gap in r²SCAN is typically 20 to 30% too narrow, by our tests."], "values": {"filled_shells": {"Ba 5p": {"electrons_per_atom": 5.9, "centre_eV": -10.25, "lower_mark_eV": -10.5, "upper_mark_eV": -8.9}, "Ti 3d": {"electrons_per_atom": 2.0, "centre_eV": -3.09, "lower_mark_eV": -4.4, "upper_mark_eV": -1.5}, "O 2p": {"electrons_per_atom": 5.0, "centre_eV": -2.29, "lower_mark_eV": -4.1, "upper_mark_eV": -0.7}}, "shares_within_0.3_eV_of_the_valence_band_top_percent": {"O 2p": 95, "Ti 3d": 2, "Ba 5d": 1, "the rest": 1}, "shares_within_0.3_eV_of_the_conduction_band_bottom_percent": {"Ti 3d": 87, "O 2p": 11, "Ba 5d": 2, "the rest": 1}, "shares_of_the_highest_filled_state_percent": {"O 2p": 96, "Ti 3d": 2, "the rest": 1}, "shares_of_the_lowest_empty_state_percent": {"Ti 3d": 89, "O 2p": 8, "Ba 5d": 2, "the rest": 1}}, "structure": {"cell": {"a": 16.902, "b": 3.926, "c": 9.475, "beta": 102.98}, "sites": [["Ba", "2a", 0, 0, 0], ["Ba", "4c", 0.1317, 0.9979, 0.4836], ["Ti", "4c", 0.0387, 0.4714, 0.7095], ["Ti", "4c", 0.1665, 0.5054, 0.1955], ["Ti", "4c", 0.2064, 0.5098, 0.8729], ["O", "2b", 0, 0.51, 0.5], ["O", "4c", 0.035, 0.0162, 0.7093], ["O", "4c", 0.0577, 0.5111, 0.2111], ["O", "4c", 0.1084, 0.5051, 0.9263], ["O", "4c", 0.1525, 0.5059, 0.6858], ["O", "4c", 0.1753, 0.0065, 0.1627], ["O", "4c", 0.2109, 0.5032, 0.3776], ["O", "4c", 0.2352, 0.0073, 0.8991]], "relaxed_in": "r²SCAN", "starting_structure": "a measured one from the Crystallography Open Database"}, "ground_state": {"method": "r²SCAN", "program": "our DFT code", "energy_above_hull_meV_per_atom": 5, "magnetic_order": "none"}, "notes_on_the_results": {"notes": ["The highest energy at which Ba 5p holds most of the states is −9.89 eV, and the next band begins 4.80 eV above that."]}, "run_times": {"this_property": ["Our DFT code, r²SCAN single point with density of states, 2 runs (24 atoms, 147 k-points, 1,350-point k-mesh for the density of states): 2.0 to 4.2 min each on 16 vCPUs.", "Of these, the runs added for the analysis of the shells used 32 vCPU-minutes.", "Of these, the runs added for the analysis of the band edges used 68 vCPU-minutes."]}}